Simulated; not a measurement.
{"formula": "ScZrFeIr", "space_group": "F-43m", "property": "magnetic ground state among collinear orders", "method": {"name": "r²SCAN", "program": "dft", "known_error": "On metals of V to Ni other than oxides and halides in our tests, it told rightly whether a magnet has a net moment or is an antiferromagnet in 82 of 96, made strong magnets' net moments 14% too large on average, and gave moments to 13 of 22 that have no magnetic order. Its competing phases and elements may have used any of our builds. Put on one zero, their energies agreed within 0.13 meV per atom in nine of ten, but about one magnetic run in fifty ended in another state."}, "notes": ["The moments are spins alone, and a site's is that within a sphere whose radius is about 0.4 of its atom's shortest bond.", "The values with spin–orbit coupling rest on a further run, with no atom moved and the spins started along c. All the others leave it out.", "r²SCAN puts the magnetic metals Cr, Fe and Co too low in energy beside many of their compounds, so one that has been made can seem unstable, most of all where that element is among its competing phases.", "Plain r²SCAN's moments in the antiferromagnetic metals that we tested were about right where the measured ones are large, but 1 to 2 μB too high where those are about 2 μB or less. Plain r²SCAN also gives moments, small or large, to many metals that have no magnetic order."], "caution": "Some of these results are doubtful; see the notes after them.", "structure": {"cell": {"a": 6.428}, "sites": [["Sc", "4a", 0, 0, 0], ["Zr", "4b", 0.5, 0.5, 0.5], ["Fe", "4c", 0.25, 0.25, 0.25], ["Ir", "4d", 0.75, 0.75, 0.75]], "relaxed_in": "r²SCAN", "starting_structure": "a calculated one from the Alexandria database"}, "values": {"magnetic_order": "antiferromagnetic", "kind_of_order_is_decided_in_this_method": true, "net_moment_μB_per_formula_unit": 0.0, "site_moments_μB": {"Fe": [1.56, -1.56], "Ir": [0.1, -0.1]}, "with_spin_orbit": {"sizes_of_spin_moments_μB": {"Fe": 1.59}}, "without_it_on_the_same_k_points": {"sizes_of_spin_moments_μB": {"Fe": 1.62}}, "list_of_orders": [{"order": "the ground state's order (spins opposed in 2/3 of the Fe–Fe pairs at 4.54 Å and none at 6.43 Å)", "energy_meV_per_magnetic_atom": -50}, {"order": "spins opposed in 2/3 of the Fe–Fe pairs at 4.54 Å and 1/3 at 6.43 Å", "energy_meV_per_magnetic_atom": -25}, {"order": "parallel spins", "energy_meV_per_magnetic_atom": 0}, {"order": "spins opposed in half of the Fe–Fe pairs at 4.54 Å and all at 6.43 Å", "energy_meV_per_magnetic_atom": 52}]}, "ground_state": {"method": "r²SCAN", "program": "dft", "energy_above_hull_meV_per_atom": 95}, "notes_on_the_results": {"notes": ["By their coarse meshes of k-points, the list's energies can be several meV off.", "Spins are opposed in 2/3 of the Fe–Fe pairs at 4.55 Å and in none at 6.43 Å. The spins form alternating (100) layers, 3.2 Å apart.", "This is the lowest state found from eight collinear starts. The list's distances and energies, per Fe, are from rougher runs with fewer k-points, on the structure relaxed from parallel spins. With the two compared states relaxed and with the full k-points, this state lies 52 meV per Fe below parallel spins. The list leaves out the state without moments, which lies at +114.", "In its magnetic order, a distortion strains the crystal by up to 0.4%, which is averaged out in the structure that is given."]}}